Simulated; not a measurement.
{"formula": "Sr3Pt8Au", "space_group": "R3m", "property": "optical response and colour of a metal", "method": {"name": "r²SCAN", "program": "dft", "known_error": "In our tests on 21 metals, its reflectance near 633 nm missed the measured one by 4 percentage points in the median, but by 19 to 28 in copper, TiN and AuAl₂, and in an earlier test by 38 in VN."}, "notes": ["The spectrum is that of independent particles, without local fields or spin–orbit coupling. The free electrons' damping isn't calculated, but taken as 0.1 eV. The transitions between bands are smeared by 0.1 eV, and their lifetimes, which would smooth peaks and dips, are left out.", "A reflectance is a flat surface's at normal incidence, and the colour is that of its mirror reflection in daylight. They and ε are means over polarisations. The film is free-standing and has that mean ε, and the sunlight is AM1.5G. The sphere is far smaller than the wavelength, and a value for a range is a mean over photon energy.", "The lowest plasmon is taken as the first energy at which ε₁ rises through zero with an ε₂ under 2, or under 5 if that zero is sharp. The strongest peak of energy loss can lie far higher. Over 8 eV ε₁ often grazes zero, so the plasmon can be many eV wide, and another zero could have counted. Its energy hasn't been tested against measurement."], "values": {"unscreened_plasma_energy_of_free_electrons_eV": 4.05, "least_unscreened_plasma_energy_over_polarisations_eV": 3.93, "polarisation_of_plasmon_and_onset": "none, as they are those of the mean ε", "lowest_plasmon_eV": 23.42, "interband_onset_eV": null, "reflectance_percent": {"450 nm": 52, "550 nm": 57, "633 nm": 59, "650 nm": 60}, "permittivity_at_633_nm": {"ε1": -5.4, "ε2": 20}, "interband_ε2": {"0.5 eV": 50, "0.75 eV": 42, "1 eV": 31, "1.25 eV": 25, "1.5 eV": 33, "2 eV": 19, "3 eV": 13, "5 eV": 5.5}, "plasmonic_quality_−ε1/ε2_at_633_nm": 0.27, "colour_CIELAB": {"L*": 80, "a*": 1, "b*": 5, "C*": 5}, "sunlight_absorbed_by_an_opaque_piece_percent": 40, "daylight_through_a_10_nm_film_percent": 25, "width_of_hyperbolic_range_eV": 0.0, "absorption_of_a_small_sphere_in_water_um2_per_um3": {"400 to 700 nm": 17, "700 to 1350 nm": 4.8}, "mean_interband_ε2_from_800_to_2500_nm": 34}, "structure": {"cell": {"a": 5.455, "c": 26.766}, "sites": [["Sr", "3a", 0, 0, 0], ["Sr", "3a", 0, 0, 0.1288], ["Sr", "3a", 0, 0, 0.5103], ["Pt", "3a", 0, 0, 0.3161], ["Pt", "3a", 0, 0, 0.8167], ["Pt", "9b", 0.1664, 0.8336, 0.9009], ["Pt", "9b", 0.1679, 0.8321, 0.3988], ["Au", "3a", 0, 0, 0.6323]], "relaxed_in": "r²SCAN", "starting_structure": "a calculated one from the Alexandria database"}, "ground_state": {"method": "r²SCAN", "program": "dft", "energy_above_hull_meV_per_atom": 34, "magnetic_order": "none"}, "notes_on_the_results": {"notes": ["The free electrons' plasma energy is 4.05 eV (4.1 across c and 3.9 along c). The mean ε₁ first rises through zero at 1.21 eV, but with an ε₂ of 25 that is too damped to count as a plasmon. The lowest zero that is sharp, or has little loss, is the plasmon at 23.42 eV.", "Up to 8 eV, the mean ε₂ of the transitions between bands has a local peak of 33 at 1.5 eV. It is already over 1 at 0.3 eV, the lowest energy that is looked at, so no onset is given. A clear window, in which it stays under 1 just above the plasmon, is looked for only where the plasmon lies under 5 eV.", "The absorption of a small sphere of it in water has no strong, clear peak between 0.5 and 5 eV, but rises to 75 μm² per μm³ by 5 eV. The sphere's plasmon needs ε₁ near −3.5 and a small ε₂.", "From 7.33 eV to 8 eV, the highest that is looked at, ε₁ is negative for one polarisation and positive for another, and that is the widest of several such stretches. But to count as hyperbolic it has to be larger in size than ε₂ in both, and no such range is 0.05 eV wide. Within that stretch it comes nearest at 7.96 eV, where ε is 0.15 + 4.0i across c and −0.16 + 3.9i along c."]}, "run_times": {"this_property": ["r²SCAN single point with independent-particle optics (12 atoms, 256 k-points, 220 bands, k·p interpolation between the k-points): 3.6 min on 4 vCPUs (Intel Xeon)."]}}